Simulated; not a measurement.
{"formula": "Sc6SeS5", "space_group": "C2/m", "property": "surface energy and work function", "of": {"face": "(1 3 1)", "termination": "Sc, with Sc4SeS5 at 0.12 Å beneath it as cut"}, "method": {"name": "r²SCAN on a slab", "program": "dft", "known_error": "In our r²SCAN tests, work functions were 0.2 eV too low on average and up to 0.7 (37 faces of 16 crystals), and five elements' mean surface energies within 21% of measurement; compounds' are untested."}, "notes": ["The surface stress is rough: in our test on one face of a metal, it went from 0.8 to 1.9 N/m with the mesh and the thickness.", "The cut breaks 16.9 Sc–Sc (3.50 to 3.67 Å), 12.1 Sc–S (2.54 to 2.66 Å) and 2.4 Sc–Se (2.75 Å) bonds per nm², for the two new faces together.", "The slab is bare and stoichiometric. A learned potential (PET-OMat) chose its cut and starting positions, from which r²SCAN relaxed it. A reconstruction may have been missed, and no other thickness was tried."], "values": {"surface_energy_J_per_m2": 0.62, "work_function_eV": 2.73, "tensile_surface_stress_averaged_over_directions_N_per_m": 2.4, "outer_atoms_move_out_from_slab_middle_A": {"Sc": -0.25}}, "structure": {"cell": {"a": 6.432, "b": 11.148, "c": 6.439, "beta": 109.48}, "sites": [["Sc", "4i", 0.2545, 0, 0.735], ["Sc", "8j", 0.2395, 0.3273, 0.7329], ["Se", "2a", 0, 0, 0], ["S", "2d", 0, 0.5, 0.5], ["S", "4g", 0, 0.3331, 0], ["S", "4h", 0, 0.1626, 0.5]], "relaxed_in": "r²SCAN", "starting_structure": "a calculated one from the Alexandria database", "slab": {"atoms": 48, "thickness_A": 10.5, "surface_cell": {"a": 8.31, "b": 10.51, "gamma": 108.5}}}, "ground_state": {"method": "r²SCAN", "program": "dft", "energy_above_hull_meV_per_atom": 31, "magnetic_order": "none"}, "run_times": {"this_property": ["The learned potential PET-OMat, first guess at the structure, which DFT may not use (12 atoms): 7 s on 4 vCPUs (Intel Xeon).", "The learned potential PET-OMat, screening and relaxations of candidate slabs, 3 runs (at most 112 atoms): from 37 s (1 face) to 4.2 min (17 faces) on 16 vCPUs (AMD EPYC), summing to 6.0 min.", "r²SCAN relaxation in a fixed cell, 2 runs (48 atoms, 20 k-points, cell with vacuum): 4 s (4 steps) and 4 s (5 steps) on one H100 GPU.", "r²SCAN single point, 3 runs: from 4 s (12 atoms, 1,050 k-points) to 4 s (48 atoms, 42 k-points, cell with vacuum) on one H100 GPU, summing to 12 s.", "r²SCAN single point (12 atoms, 1,000 k-points): 46 s on 4 vCPUs (AMD EPYC).", "r²SCAN relaxation in a fixed cell (24 atoms, 36 k-points, cell with vacuum, 5 steps): 38 s on 16 vCPUs (AMD EPYC).", "r²SCAN single point, 2 runs: 30 s (12 atoms, 972 k-points) and 38 s (24 atoms, 81 k-points, cell with vacuum) on 16 vCPUs (AMD EPYC).", "Together these used 2.1 vCPU-hours and 20 s of an H100.", "These runs were for 3 cuts of its faces together."]}}